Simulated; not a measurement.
{"formula": "Gd2Zr2O7", "space_group": "Fd-3m", "property": "Mössbauer parameters", "of": {"nucleus": "155Gd"}, "method": {"name": "r²SCAN", "program": "dft", "known_error": "In our tests its isomer shifts missed 17 measured ones by 0.02 mm/s on average, of a range of 0.7."}, "notes": ["The parameters are for atoms at rest. Velocities are for the γ ray of 86.5 keV. The coupling is eQVzz, for the ground level's tabulated quadrupole moment Q of +1270 mb (Stone, IAEA, INDC(NDS)-0833, 2021).", "The isomer shift is against a source in SmPd₃, from the density at the nucleus by a straight line that is fitted to the measured shifts of 17 sites. Thirteen of those sites are in closely related silicides, and none is in an oxide. In our tests on three metals, Vzz was 0.4 to 1.6 times the measured one.", "Spin–orbit coupling is left out, which can move the gradients at and beside Gd. In our tests it moved some heavy elements' by next to nothing, and Bi's in Bi₂Se₃ by over half.", "The gradients are those of the magnetic state, whose order, uneven filling of the orbitals or slight distortion can give a site a gradient or an asymmetry that the structure's symmetry forbids.", "The remaining notes are on the crystal's structure and ground state.", "The gap in r²SCAN is typically 20 to 30% too narrow, by our tests.", "r²SCAN can choose the wrong magnetic order, or give one to a crystal that really has none."], "caution": "The crystal's structure or ground state is in some doubt; see the notes after the results.", "values": {"sites": {"Gd": {"isomer_shift_mm_per_s": 0.62, "quadrupole_coupling_mm_per_s": -8.63, "Vzz_1e21_V_per_m2": -19.6, "asymmetry": 0, "Vzz_axis": "along ⟨111⟩ (towards a neighbouring O)"}}}, "structure": {"origin_choice": 2, "cell": {"a": 10.572}, "sites": [["Gd", "16c", 0, 0, 0], ["Zr", "16d", 0.5, 0.5, 0.5], ["O", "8a", 0.125, 0.125, 0.125], ["O", "48f", 0.4121, 0.125, 0.125]], "relaxed_in": "r²SCAN", "starting_structure": "a calculated one from the Materials Project"}, "ground_state": {"method": "r²SCAN", "program": "dft", "energy_above_hull_meV_per_atom": 19, "magnetic_order": "antiferromagnetic"}, "notes_on_the_results": {"notes": ["No hyperfine field is given, since in our tests at Eu and Gd its contact part was 3 to 8 times the whole measured field.", "The remaining notes are on the crystal's structure and ground state.", "Learned potentials relaxed some other structures of this formula and put them higher, and DFT didn't calculate them, so one may still be lower."]}, "run_times": {"this_property": ["r²SCAN single point with electric field gradients (22 atoms, 5×5×5 k-mesh, spin-polarised): 22 s on 16 vCPUs (AMD EPYC)."]}}